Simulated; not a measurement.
{"formula": "C11H9BrCl2O2", "space_group": "P-1", "property": "electric field gradients and quadrupole couplings", "method": {"name": "r²SCAN+rVV10", "program": "dft", "known_error": "In our tests on 74 crystals, 83 quadrupole couplings of various elements lay typically 10% from the measured ones, and within 25% four times in five, though small ones can be far off."}, "notes": ["The gradients are for atoms at rest. Vzz is the tensor's principal value of largest size. A coupling is the size of eQVzz/h, for the isotope's tabulated quadrupole moment Q (Stone, IAEA, INDC(NDS)-0833, 2021). A site's number counts its element's sites in the structure's order.", "Our tests had no ²H. Where water or a CH₃, NH₃ or NH₄ group turns, a measured coupling is an average, and can be far smaller.", "The remaining notes are on the crystal's structure and ground state.", "In a crystal of molecules, the gap in r²SCAN+rVV10 was typically 35 to 45% narrower than by G₀W₀ in our tests."], "caution": "Some of these results are doubtful; see the notes after them.", "structure": {"cell": {"a": 7.583, "b": 8.787, "c": 9.185, "alpha": 77.68, "beta": 87.94, "gamma": 72.97}, "sites": [["C", "2i", 0.0319, 0.2834, 0.1698], ["C", "2i", 0.1006, 0.6583, 0.3477], ["C", "2i", 0.1731, 0.3622, 0.1065], ["C", "2i", 0.1947, 0.5, 0.167], ["C", "2i", 0.2701, 0.0472, 0.9789], ["C", "2i", 0.2775, 0.3282, 0.9882], ["C", "2i", 0.2915, 0.1993, 0.9091], ["C", "2i", 0.3, 0.9198, 0.9059], ["C", "2i", 0.344, 0.2161, 0.7591], ["C", "2i", 0.352, 0.9435, 0.7583], ["C", "2i", 0.3739, 0.0911, 0.6832], ["H", "2i", -0.0134, 0.2234, 0.0929], ["H", "2i", 0.0186, 0.6536, 0.4471], ["H", "2i", 0.0424, 0.7717, 0.2668], ["H", "2i", 0.0851, 0.6336, 0.7891], ["H", "2i", 0.2429, 0.6479, 0.3746], ["H", "2i", 0.241, 0.0244, 0.0965], ["H", "2i", 0.2908, 0.8021, 0.9651], ["H", "2i", 0.3629, 0.4077, 0.9479], ["H", "2i", 0.4126, 0.1097, 0.5678], ["O", "2i", 0.0931, 0.5217, 0.2872], ["O", "2i", 0.2907, 0.5859, 0.1139], ["Br", "2i", 0.1241, 0.1065, 0.3499], ["Cl", "2i", 0.3667, 0.4002, 0.6596], ["Cl", "2i", 0.3955, 0.7839, 0.6667]], "relaxed_in": "r²SCAN+rVV10", "starting_structure": "a measured one from the Crystallography Open Database"}, "values": {"sites": {"C1": {"Vzz_1e21_V_per_m2": 4.67, "asymmetry": 0.31}, "C2": {"Vzz_1e21_V_per_m2": 5.09, "asymmetry": 0.07}, "C3": {"Vzz_1e21_V_per_m2": -1.6, "asymmetry": 0.94}, "C4": {"Vzz_1e21_V_per_m2": -3.29, "asymmetry": 0.93}, "C5": {"Vzz_1e21_V_per_m2": 3.09, "asymmetry": 0.21}, "C6": {"Vzz_1e21_V_per_m2": 3.86, "asymmetry": 0.35}, "C7": {"Vzz_1e21_V_per_m2": 1.91, "asymmetry": 0.34}, "C8": {"Vzz_1e21_V_per_m2": 2.79, "asymmetry": 0.35}, "C9": {"Vzz_1e21_V_per_m2": -3.41, "asymmetry": 0.68}, "C10": {"Vzz_1e21_V_per_m2": -3.65, "asymmetry": 0.52}, "C11": {"Vzz_1e21_V_per_m2": 2.28, "asymmetry": 0.31}, "H1": {"Vzz_1e21_V_per_m2": 2.79, "asymmetry": 0.03, "isotope": "2H", "quadrupole_coupling_size_MHz": 0.193, "highest_NQR_line_MHz": 0.146}, "H2": {"Vzz_1e21_V_per_m2": 2.76, "asymmetry": 0.09, "isotope": "2H", "quadrupole_coupling_size_MHz": 0.191, "highest_NQR_line_MHz": 0.147}, "H3": {"Vzz_1e21_V_per_m2": 2.74, "asymmetry": 0.09, "isotope": "2H", "quadrupole_coupling_size_MHz": 0.189, "highest_NQR_line_MHz": 0.146}, "H4": {"Vzz_1e21_V_per_m2": 2.76, "asymmetry": 0.04, "isotope": "2H", "quadrupole_coupling_size_MHz": 0.191, "highest_NQR_line_MHz": 0.145}, "H5": {"Vzz_1e21_V_per_m2": 2.75, "asymmetry": 0.09, "isotope": "2H", "quadrupole_coupling_size_MHz": 0.19, "highest_NQR_line_MHz": 0.147}, "H6": {"Vzz_1e21_V_per_m2": 2.79, "asymmetry": 0.07, "isotope": "2H", "quadrupole_coupling_size_MHz": 0.193, "highest_NQR_line_MHz": 0.148}, "H7": {"Vzz_1e21_V_per_m2": 2.71, "asymmetry": 0.06, "isotope": "2H", "quadrupole_coupling_size_MHz": 0.187, "highest_NQR_line_MHz": 0.143}, "H8": {"Vzz_1e21_V_per_m2": 2.67, "asymmetry": 0.05, "isotope": "2H", "quadrupole_coupling_size_MHz": 0.185, "highest_NQR_line_MHz": 0.141}, "H9": {"Vzz_1e21_V_per_m2": 2.85, "asymmetry": 0.08, "isotope": "2H", "quadrupole_coupling_size_MHz": 0.197, "highest_NQR_line_MHz": 0.152}, "O1": {"Vzz_1e21_V_per_m2": 15.4, "asymmetry": 0.33, "isotope": "17O", "quadrupole_coupling_size_MHz": 9.52, "highest_NQR_line_MHz": 2.8}, "O2": {"Vzz_1e21_V_per_m2": -14.4, "asymmetry": 0.09, "isotope": "17O", "quadrupole_coupling_size_MHz": 8.91, "highest_NQR_line_MHz": 2.67}, "Br": {"Vzz_1e21_V_per_m2": 73.0, "asymmetry": 0.02, "isotope": "79Br", "quadrupole_coupling_size_MHz": 545, "highest_NQR_line_MHz": 273}, "Cl1": {"Vzz_1e21_V_per_m2": 35.3, "asymmetry": 0.13, "Vzz_axis": "towards a neighbouring C", "isotope": "35Cl", "quadrupole_coupling_size_MHz": 69.7, "highest_NQR_line_MHz": 35.0}, "Cl2": {"Vzz_1e21_V_per_m2": 34.9, "asymmetry": 0.14, "Vzz_axis": "towards a neighbouring C", "isotope": "35Cl", "quadrupole_coupling_size_MHz": 68.9, "highest_NQR_line_MHz": 34.6}}}, "ground_state": {"method": "r²SCAN+rVV10", "program": "dft", "energy_above_hull_meV_per_atom": 238, "magnetic_order": "none"}, "notes_on_the_results": {"notes": ["By Löwdin's projections, Cl1's p orbital along the axis of Vzz holds 1.27 electrons, and the two across it 1.93 each on average; Cl2's p orbital along the axis of Vzz holds 1.27 electrons, and the two across it 1.93 each on average. These counts move charge from anions to cations, so they compare only between sites with like neighbours, and to about 0.03 electron. In our tests such counts followed large changes of a gradient, but not always those of about 10%.", "Where the asymmetry is near 1, Vzz's sign and axis say little.", "The remaining notes are on the crystal's structure and ground state.", "Its volume ends 7% smaller than in the measured structure from which it began. The calculation leaves out thermal and zero-point expansion."]}, "run_times": {"this_property": ["r²SCAN+rVV10 single point with electric field gradients (50 atoms, 75 k-points): 23 s on 16 vCPUs (AMD EPYC).", "r²SCAN+rVV10 single point (50 atoms, 75 k-points): 32 s on 16 vCPUs (AMD EPYC).", "Together these used 15 vCPU-minutes."]}}